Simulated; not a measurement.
{"formula": "AcCuSbH", "space_group": "P3m1", "property": "electric field gradients and quadrupole couplings", "method": {"name": "r²SCAN", "program": "dft", "known_error": "In our tests on 74 crystals, 83 quadrupole couplings of various elements lay typically 10% from the measured ones, and within 25% four times in five, though small ones can be far off."}, "notes": ["The gradients are for atoms at rest. Vzz is the tensor's principal value of largest size. A coupling is the size of eQVzz/h, for the isotope's tabulated quadrupole moment Q (Stone, IAEA, INDC(NDS)-0833, 2021).", "Spin–orbit coupling is left out, which can move the gradients at and beside Sb. In our tests it moved some heavy elements' by next to nothing, and Bi's in Bi₂Se₃ by over half.", "We haven't compared a gradient at Ac with measurement, so the known error doesn't cover it.", "Our tests had no ²H.", "The remaining notes are on the crystal's structure and ground state.", "With spin–orbit coupling a gap in r²SCAN is usually too narrow, so it needn't be nearer the real one than the gap without."], "caution": "The crystal's structure or ground state is in some doubt; see the notes after the results.", "structure": {"cell": {"a": 4.474, "c": 4.742}, "sites": [["Ac", "1a", 0, 0, 0], ["Cu", "1b", "1/3", "2/3", 0.4158], ["Sb", "1c", "2/3", "1/3", 0.5229], ["H", "1b", "1/3", "2/3", 0.0643]], "relaxed_in": "r²SCAN", "starting_structure": "a calculated one from the Alexandria database"}, "values": {"sites": {"Ac": {"Vzz_1e21_V_per_m2": 9.24, "asymmetry": 0.0}, "Cu": {"Vzz_1e21_V_per_m2": -1.95, "asymmetry": 0.0, "Vzz_axis": "along c (towards a neighbouring H)", "isotope": "63Cu", "quadrupole_coupling_size_MHz": 10.4, "highest_NQR_line_MHz": 5.2}, "Sb": {"Vzz_1e21_V_per_m2": -7.91, "asymmetry": 0.0, "isotope": "121Sb", "quadrupole_coupling_size_MHz": 104, "highest_NQR_line_MHz": 31.2}, "H": {"Vzz_1e21_V_per_m2": 0.26, "asymmetry": 0.0, "isotope": "2H", "quadrupole_coupling_size_MHz": 0.018, "highest_NQR_line_MHz": 0.013}}}, "ground_state": {"method": "r²SCAN", "program": "dft", "energy_above_hull_meV_per_atom": 0, "magnetic_order": "none"}, "notes_on_the_results": {"notes": ["By Löwdin's projections, Cu's d orbitals hold 9.75 electrons, and dxy + dx²−y² − (dxz + dyz)/2 − dz² is 0.00, with z along the axis of Vzz. These counts move charge from anions to cations, so they compare only between sites with like neighbours, and to about 0.03 electron. A positive imbalance makes Vzz more positive, but uneven p orbitals, which aren't counted, often outweigh it.", "The remaining notes are on the crystal's structure and ground state.", "Without spin–orbit coupling, a narrow gap in r²SCAN of a compound of Sb, Te, Hg or Tl can be too wide as well as too narrow."]}, "run_times": {"this_property": ["r²SCAN single point with electric field gradients (4 atoms, 486 k-points): 18 s on 4 vCPUs (Intel Xeon).", "r²SCAN single point (4 atoms, 486 k-points): 12 s on 4 vCPUs (AMD EPYC).", "Together these used 2.0 vCPU-minutes."]}}